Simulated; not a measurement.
{"formula": "TlHgIrF6", "space_group": "P-31c", "property": "relaxed structure and formation energy", "method": {"name": "r²SCAN", "program": "our DFT code", "known_error": "On oxides and halides in our tests, it missed measured formation enthalpies by 0.07 eV per atom and volumes by 1% on average. Its competing phases and elements may have used any of our builds. Put on one zero, their energies agreed within 0.13 meV per atom in nine of ten, but about one magnetic run in fifty ended in another state."}, "notes": ["The values with spin–orbit coupling rest on a further run, with no atom moved. All the others leave it out. In our tests on six compounds, our DFT code and VASP differed by 0.01 eV per atom on average in the coupling's effect on the formation energy.", "The hull is built from a list of measured and predicted phases of these elements, in the same method. Most of those were relaxed by a learned potential and then loosely by DFT, which in a few left the potential's cell as it was.", "In our tests the cohesive energies of 22 transition metals missed by 0.4 eV per atom on average, and a compound carries its elements' errors in proportion.", "Without spin–orbit coupling, which lowers free atoms of Tl, Pb, Bi and Po, the cohesive energy is too high.", "Our list of phases has no other structure of this formula, so none was compared.", "In our tests on compounds of Rh, Ir, Pd, Pt or Au with oxygen or a halogen, the gap in r²SCAN was typically 30 to 50% narrower than HSE06's, which may itself be too wide.", "With spin–orbit coupling a gap in r²SCAN is usually too narrow, so it needn't be nearer the real one than the gap without."], "structure": {"cell": {"a": 6.008, "c": 10.656}, "sites": [["Tl", "2b", 0, 0, 0], ["Hg", "2c", "1/3", "2/3", 0.25], ["Ir", "2d", "2/3", "1/3", 0.25], ["F", "12i", 0.0454, 0.3875, 0.6529]], "relaxed_in": "r²SCAN", "before_relaxation": {"source": "a calculated one from the Alexandria database", "space_group": "P-31c", "cell": {"a": 6.238, "c": 10.136}, "sites": [["Tl", "2b", 0, 0, 0], ["Hg", "2c", "1/3", "2/3", 0.25], ["Ir", "2d", "2/3", "1/3", 0.25], ["F", "12i", 0.0562, 0.3965, 0.6477]]}}, "values": {"formation_energy_eV_per_atom": -1.674, "energy_above_hull_meV_per_atom": 44, "cohesive_energy_eV_per_atom": 3.33, "band_gap_eV": 1.27, "gap_is_direct": false, "least_direct_gap_eV": 1.43, "density_g_per_cm3": 7.09, "volume_Å3_per_atom": 18.51, "magnetic_order": "none", "formation_energy_with_spin_orbit_eV_per_atom": -1.657, "band_gap_with_spin_orbit_eV": 0.95, "least_direct_gap_with_spin_orbit_eV": 1.1, "dimensions_of_bonding": 3, "is_polar": false, "nearest_neighbours_Å": {"Ir–F": 1.99, "Hg–F": 2.37, "Tl–F": 2.74}, "neighbours": {"Tl": "6 F at 2.74 Å [TlF₆ octahedron]", "Hg": "6 F at 2.37 Å", "Ir": "6 F at 1.99 Å [IrF₆ octahedron, angles 83 to 96°]", "F": "1 Ir at 1.99 Å, 1 Hg at 2.37 Å (Ir–F–Hg 105°) and 1 Tl at 2.74 Å"}, "shortest_distances_of_other_pairs_Å": {"Hg–Ir": 3.47}, "lowest_mixture_of_other_formulas": [{"formula": "Tl2IrF6", "space_group": "P-3m1", "share_of_atoms": 0.5, "formation_energy_eV_per_atom": -1.897, "structure_is_from": "OQMD"}, {"formula": "HgF2", "space_group": "Fm-3m", "share_of_atoms": 0.25, "formation_energy_eV_per_atom": -1.614, "structure_is_from": "the Materials Project"}, {"formula": "HgIrF6", "space_group": "R-3", "share_of_atoms": 0.222, "formation_energy_eV_per_atom": -1.646, "structure_is_by_analogy": true}, {"formula": "Ir", "share_of_atoms": 0.028}], "energy_above_that_mixture_meV_per_atom": 44}, "notes_on_the_results": {"notes": ["DFT reaches this structure both by itself and after a learned potential has taken the relaxation's first steps. No distortion of lower symmetry was looked for, except any that an order of spins or orbitals brings, so the crystal may be unstable against one.", "Through its 6 F, Tl shares corners with 6 Hg and 6 Ir. Through its 6 F, Hg shares edges with 3 Ir, and corners with 6 Tl. Through its 6 F, Ir shares edges with 3 Hg, and corners with 6 Tl.", "The formation energy is relative to hcp Tl, solid Hg, fcc Ir and F₂ molecules.", "No moments survive from a start with parallel spins.", "The band gap is indirect, from a point near k = (0.66, −0.33, 0.41) to Γ. The least direct gap lies at Γ. Here k is in the reciprocal axes of the conventional cell."]}, "run_times": {"relaxation_and_ground_state": ["The learned potential PET-MAD, first guess at the structure, which DFT may not use (18 atoms): 15 s on 4 vCPUs (AMD EPYC).", "Our DFT code, r²SCAN single point, 3 runs (18 atoms): from 13 s (32 k-points) to 21 s (48 k-points, spin-polarised) on 4 vCPUs (Intel Xeon), summing to 54 s.", "Our DFT code, r²SCAN relaxation, 4 runs (18 atoms): from 5 s (48 k-points, 5 steps) to 18 s (144 k-points, 2 steps) on 16 vCPUs, summing to 40 s.", "Our DFT code, r²SCAN single point with band energies, 2 runs (18 atoms, 48 k-points): 7 s (bands at 33 k-points) and 12 s (bands at 39 k-points) on 16 vCPUs.", "Our DFT code, r²SCAN single point with band energies (18 atoms, 48 k-points, bands at 12 k-points): 18 s on 4 vCPUs (Intel Xeon).", "Our DFT code, r²SCAN+SOC single point with band energies, 2 runs (18 atoms, 32 k-points): 6 s (bands at 10 k-points) and 18 s (with a search for the band edges over many further k-points) on 16 vCPUs.", "Together these used 28 vCPU-minutes."]}}